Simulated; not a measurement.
{"fragment": "BH3", "formula": "BH3", "covered_by": "Cl*, 6 in the cell, or 6.0 a nm²", "face": "Rh(111)", "about": "Part of a network of reactions for the thermal atomic layer deposition of Rh on itself. The slab was cut from the crystal at rev-vdW-DF2's lattice (a = 3.811 Å), and is 6.6 Å thick, with its lowest 50% of atoms held. In rev-vdW-DF2's tests of this slab with Cl, CO and an adatom, a finer k-mesh than the energies' moved an energy of adsorption by up to 0.01 eV (0.6%), a wider cell (where the site was the same) by 0.04 eV (2.1%), and more held layers by 0.06 eV (3.0%), where the percentages are of those energies' mean size. The clean slab has no moment in rev-vdW-DF2, but r²SCAN+rVV10 has a magnetic state that is 3 meV an atom lower, which isn't used.", "method": "Plane-wave PAW DFT in our DFT code. rev-vdW-DF2 made the structures and vibrations, from starts that learned potentials proposed, and r²SCAN+rVV10, optB88-vdW and RPBE are single points on those structures. optB88-vdW is close kin to rev-vdW-DF2, so their agreement shows little. RPBE has no dispersion, so it binds large fragments too weakly, to the slab and to each other. A star marks what is adsorbed. Energies are electronic, with no zero-point energy unless they say so. PET-MAD ran with D3 dispersion. The slab is Rh64, with its lowest 32 atoms held, in a cell of 1.01 nm² by 22.5 Å, with a dipole correction. Its k-mesh is 2×2 shifted for structures and 3×3 shifted for energies, which are extrapolated from a Gaussian smearing of 0.2 eV. Each energy had a search for lower electronic states. rev-vdW-DF2's also tested for a magnet, and the other methods have spin only where it found one. In a bond or a structure the slab's atoms are marked (s) and the layer's (l), and z is from the slab's highest atom under the layer alone. Atoms count as bonded within 1.22 times the sum of their covalent radii plus 0.1 Å, and hollows of different stacking aren't told apart. Wavenumbers are with the slab held still, so by the reduced mass the stretch of a bond to one of its atoms is too low, by up to about half where that atom is much the lighter. The layer is held still too, so the stretch of a heavy atom's bond to one of its light atoms can be several times too low. The layer's copies are spectators, and whatever the equation names is added to them. Every structure has that same count, which stay whole on the slab but are arranged anew, and its energy is taken against the layer alone, as its own search arranged it, which needn't be the lowest way. What is added can squeeze the spectators into the rest of a small cell, which can cost more than on a wide face at this coverage. Only a metal atom that is added, bare or in a complex, may bond to spectators, and not if one of its ligands is their like. Any other bond to one counts as another species, and so as another step. Whether such a layer would form, or last at a process's temperature, isn't tested here.", "the_layer_alone_in_rev-vdW-DF2": {"copies_by_their_bonds": {"Cl to 3 Rh": 4, "Cl to 2 Rh": 2}}, "known_errors": ["Against 9 binding energies of H, O and small molecules on Ru, Rh and Ir, derived from measurements, the mean absolute error was 0.33 eV (29% of the mean size) in rev-vdW-DF2, 0.49 (43%) in r²SCAN+rVV10, 0.33 (29%) in optB88-vdW and 0.29 (25%) in RPBE. In rev-vdW-DF2, all of them were too strong. RPBE's error is mostly that of NH₃ and two alkanes, which it binds too weakly or not at all. In rev-vdW-DF2, 7 differences between them of over 0.2 eV (0.61 on average) were 25% off, and 100% had the right sign. So rev-vdW-DF2 missed our pass mark (0.2 eV and 25%, with differences under 50% off and 85% right in sign). Trends between faces are barely tested. No measured case had a halogen, a precursor or a large ligand, or was on Mo or a compound.", "That check is of clean faces. Among spectators only two values were checked, water's binding among O on Ru and CO's barrier to burning among O on Rh (with 0.44 of a layer, against the measured 0.5), and the mean absolute error was 0.18 eV (20% of the mean size) in rev-vdW-DF2, 0.33 (37%) in r²SCAN+rVV10, 0.18 (21%) in optB88-vdW and 0.27 (30%) in RPBE. These are too few for a pass.", "A lower arrangement may exist. A fragment that is no step's reactant has seldom had such a start.", "Of 161 random states and tops on covered faces, a search twice as long from another seed found one lower by over 0.1 eV for 29 (18%), by 1.12 eV at most, and only a higher one for 25. It found one for 1 of the 2 that had none.", "In 14 random cases with no spin in the narrower cells, VASP's r²SCAN+rVV10 gave the saddles' heights over their two ends within 0.008 eV of this program's on average (1.0% of their mean size), and 0.04 eV at worst."], "search": "The learned potential PET-MAD relaxed 72 starts, and then 32 changes to the lowest. Some were set aside, as it bonded to a spectator (1 start). Another learned potential relaxed the lowest again. DFT relaxed 5 of the proposed structures.", "reaction": "BH3(g) → BH3*", "its_energy_eV": {"covered": {"rev-vdW-DF2": -2.04, "r²SCAN+rVV10": -2.28, "optB88-vdW": -1.87, "RPBE": -1.42, "range": "0.86 eV, 45% of their mean size (0.41 eV without RPBE)", "signs": "agree"}, "clean": {"rev-vdW-DF2": -2.69, "r²SCAN+rVV10": -3.05, "optB88-vdW": -2.44, "RPBE": -2.04}}, "rise_from_the_clean_face_eV": {"rev-vdW-DF2": 0.64, "r²SCAN+rVV10": 0.77, "optB88-vdW": 0.57, "RPBE": 0.62, "range": "0.20 eV, 31% of their mean size (0.20 eV without RPBE)", "signs": "agree"}, "in_rev-vdW-DF2": {"bonded": "B to 3 Rh; H to 1 Rh (×2)", "bonded_on_the_clean_face": "B to 3 Rh; H to 1 Rh (×3)", "bonds_to_the_slab_Å": {"B1–Rh(s)": [2.15, 2.16, 2.17], "H2–Rh(s)": [1.66], "H4–Rh(s)": [1.66]}, "own_bonds_Å": {"B1–H2": 1.42, "B1–H3": 1.21, "B1–H4": 1.44}, "bader_charge_e": 0.05, "bader_charges_e": {"B1": 0.99, "H2": -0.22, "H3": -0.5, "H4": -0.22}, "work_function_eV": {"the_layer_alone": 5.45, "with_it": 5.66}, "wavenumbers_cm-1": "297 322 416 471 576 628 709 1074 1163 1748 1769 2493", "to_the_nearest_spectators_Å": ["H2–Cl(l) 2.88", "H4–Cl(l) 3.15", "H2–Cl(l) 3.26"], "structure_Å": "B1 0.00 0.00 1.53; H2 1.16 -0.80 1.66; H3 0.00 0.41 2.66; H4 -1.19 -0.79 1.66; Rh(s) -1.35 -0.72 0.01; Rh(s) 1.35 -0.75 0.01; Rh(s) 0.01 1.59 0.07; Cl(l) 2.70 -3.15 2.30; Cl(l) -1.29 -3.94 1.85; Cl(l) 3.97 0.85 1.84"}, "run_times": ["a search for a fragment's layers with the learned potential PET-MAD (80 atoms): 1,320 s on 16 vCPUs (AMD EPYC).", "anneals by molecular dynamics, and relaxations with a learned potential, and not DFT (70 atoms): 82 s on one shared H100.", "relaxations with a learned potential, and not DFT, 2 runs (70 to 74 atoms): 1 s each on one shared H100.", "rev-vdW-DF2 relaxation of a slab in our DFT code, 9 runs (70 to 74 atoms): 43 to 212 s each on 16 vCPUs (AMD EPYC, Intel Xeon).", "rev-vdW-DF2 single point on a slab in our DFT code, with a search for lower electronic states, 3 runs (70 to 74 atoms): 22 to 237 s each on 16 vCPUs (AMD EPYC).", "a search for a fragment's poses with the learned potential PET-MAD (68 atoms): 117 s on 16 vCPUs (AMD EPYC).", "a search for a fragment's poses among spectators with the learned potential PET-MAD (74 atoms): 343 s on 16 vCPUs (Intel Xeon).", "r²SCAN+rVV10 single point on a slab in our DFT code, with a search for lower electronic states, 2 runs (70 to 74 atoms): 106 to 207 s each on 16 vCPUs (AMD EPYC).", "optB88-vdW single point on a slab in our DFT code, with a search for lower electronic states, 2 runs (70 to 74 atoms): 40 to 211 s each on 16 vCPUs (AMD EPYC, Intel Xeon).", "RPBE single point on a slab in our DFT code, with a search for lower electronic states, 2 runs (70 to 74 atoms): 27 to 40 s each on 16 vCPUs (AMD EPYC).", "rev-vdW-DF2 force constants of an adsorbate by finite differences in our DFT code (74 atoms): 236 s on 16 vCPUs (AMD EPYC)."]}